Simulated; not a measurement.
{"formula": "Ca6Ag5Zn", "space_group": "Cmmm", "property": "orbital make-up of the electronic states", "method": {"name": "r²SCAN, with Löwdin's projections of the states", "program": "our DFT code", "known_error": "In our tests on 61 crystals, our DFT code and VASP agreed within 0.05 eV on a centre and 1 point on a share nine times in ten, but another choice of orbitals often changes a share by 10 to 60% of itself, and typically moves a centre by 0.1 eV, or by 0.3 for an early metal's d and 0.7 for a metal's p."}, "notes": ["Our DFT code projects the states on free atoms' orbitals, made orthogonal by Löwdin's method, and our own script averages over energy, so counts and shares are approximate.", "A shell's centre is the mean energy of the middle 80% of its filled states, over all its element's atoms, and its marks are the means around their 10% and 90% points. Its count includes its share of the bonds, so a formally empty shell has one too.", "In our tests against measurement (in arXiv:1505.05245 and arXiv:2007.11150), r²SCAN put the d states of Zn and Cd 1.6 to 3.2 eV too high.", "Energies are from the Fermi level, and states are counted down to −12 eV, or −17 for Zn 3d. A shell may have gaps between its marks, so its centre is a mean and needn't be a level. Weight in a distant band can pull a mark far out, and the centre too.", "Densities of states are of both spins, and are converged to about 5%, except beside narrow peaks and in dips. Those at the Fermi level are averaged over about 0.1 eV, so beside a steep edge they take in its tail.", "The empty d shell of Ca is projected on for the shares, and not for the counts.", "The d shell of Ca is wide enough to take in part of the neighbours' states, so its weight at the Fermi level can be too high."], "caution": "Some of these results are doubtful; see the notes after them.", "structure": {"cell": {"a": 5.202, "b": 15.62, "c": 7.368}, "sites": [["Ca", "4k", 0, 0, 0.2518], ["Ca", "8n", 0, 0.334, 0.2521], ["Ag", "2b", 0.5, 0, 0], ["Ag", "4i", 0, 0.1676, 0], ["Ag", "4j", 0, 0.1658, 0.5], ["Zn", "2c", 0.5, 0, 0.5]], "relaxed_in": "r²SCAN", "starting_structure": "a calculated one from the Alexandria database"}, "values": {"filled_shells": {"Ag 4d": {"electrons_per_atom": 9.9, "centre_eV": -5.0, "lower_mark_eV": -5.3, "upper_mark_eV": -4.7}, "Zn 3d": {"electrons_per_atom": 10.0, "centre_eV": -7.25, "lower_mark_eV": -7.3, "upper_mark_eV": -7.2}}, "states_at_the_fermi_level_per_eV_per_atom": 0.78, "mean_states_per_eV_per_atom_in_ranges_from_the_fermi_level": {"−1.5 to 0 eV": 0.38, "−0.3 to 0 eV": 0.72, "0 to 0.3 eV": 0.72, "0 to 1.5 eV": 0.58}, "shares_at_the_fermi_level_percent": {"Ca 3d": 52, "Ag 4d": 2, "the rest": 46}, "states_at_the_fermi_level_per_eV_per_atom_of_its_element": {"Ca 3d": 0.82, "Ag 4d": 0.034, "Zn 3d": 0.006}}, "ground_state": {"method": "r²SCAN", "program": "our DFT code", "energy_above_hull_meV_per_atom": 36, "magnetic_order": "none"}, "notes_on_the_results": {"notes": ["Within 1.5 eV of the Fermi level the density of states, per eV and atom and averaged over about 0.1 eV, is highest (0.78) at the Fermi level. Within 1.5 eV of the Fermi level it is lowest (0.22) at −1.30 eV.", "The rest of the states lies in shells that aren't named, such as most elements' outer s, or in no orbital, as between the atoms. At the Fermi level it is so large that the named shells are a poor description. Most metals' empty p shells aren't projected on, so their neighbours' counts and shares take in part of that weight."]}, "run_times": {"this_property": ["Our DFT code, r²SCAN single point with density of states, 2 runs (12 atoms, 245 k-points, 1,521-point k-mesh for the density of states): 42 to 47 s each on 16 vCPUs (AMD EPYC).", "Of these, the runs added for the analysis of the shells (methods run: r²SCAN) used 13 vCPU-minutes.", "Of these, the runs added for the analysis of the Fermi level (methods run: r²SCAN) used 11 vCPU-minutes.", "A calculation may also rest on runs that weren't added for it."]}}